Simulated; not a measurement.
{"formula": "FeIr3", "space_group": "Pm-3m", "property": "pair of antisites", "of": {"defect": "Fe and Ir on each other's sites", "charge": 0}, "method": {"name": "r²SCAN supercell, relaxed in a fixed cell", "program": "dft", "known_error": "It wasn't checked against measurement; in seven tests a larger cell changed it by up to 0.34 eV, and may change it by more where the two atoms aren't neighbours or leave their sites."}, "notes": ["Two nearby atoms of unlike elements, from among Fe and Ir, were exchanged in an antiferromagnetic supercell of 64 atoms that repeats every 10.7 Å, and all atoms were relaxed in the fixed cell.", "The values leave out spin–orbit coupling.", "The remaining notes are on the crystal's structure and ground state.", "A real form can lie above another if it is made at high pressure or temperature. DFT can also misrank two forms, as r²SCAN puts rutile above anatase, and hcp Co above bcc.", "r²SCAN puts the magnetic metals Cr, Fe and Co too low in energy beside many of their compounds, so one that has been made can seem unstable, most of all where that element is among its competing phases.", "r²SCAN can give a metal moments that are too large, or that the real one lacks, and can choose the wrong order."], "caution": "The crystal's structure or ground state is in some doubt; see the notes after the results.", "structure": {"cell": {"a": 3.806}, "sites": [["Fe", "1a", 0, 0, 0], ["Ir", "3c", 0, 0.5, 0.5]], "relaxed_in": "r²SCAN", "starting_structure": "a calculated one from the Materials Project"}, "values": {"energy_to_exchange_two_nearby_atoms_eV": 0.14}, "ground_state": {"method": "r²SCAN", "program": "dft", "energy_above_hull_meV_per_atom": 31, "magnetic_order": "antiferromagnetic"}, "notes_on_the_results": {"notes": ["The cheapest pair is Fe–Ir (2.70 Å), whose exchange takes 0.14 eV.", "The mean distance to the atoms that were nearest to each site goes from 2.69 to 2.69 Å with Ir on Fe's site (11 Ir and 1 Fe) and from 2.69 to 2.69 Å with Fe on Ir's site (9 Ir and 3 Fe).", "The exchanged atoms' moments: Fe −3.1 μB, against −3.2 on its own site. Each is counted in a sphere whose size follows the atom's shortest bond, so part of a change can come from that. It has a net moment of 0.36 μB.", "The final run's finer k-points raised the swap's energy by 0.10 eV, which is included. A learned potential (PET-OMat) gave DFT its first guesses, and found no other low minimum by pushing the atoms around this pair, leaving aside any in which it goes back. Also relaxed: Fe–Ir (2.69 Å), 0.01 eV higher.", "The remaining notes are on the crystal's structure and ground state.", "Another structure of this formula, one from the Materials Project in space group I4/mmm, lies 16 meV per atom below the crystal.", "In its magnetic order, a distortion strains the crystal by up to 0.6%, which is averaged out in the structure that is given."]}, "run_times": {"this_property": ["The learned potential PET-OMat, relaxations of a supercell with an antisite pair (64 atoms, 2 defect positions): 19 s on 16 vCPUs (AMD EPYC).", "r²SCAN relaxation in a fixed cell (64 atoms, 16 k-points, spin-polarised, 4 steps): 7.9 min on 4 vCPUs (Intel Xeon Platinum 8488C).", "r²SCAN relaxation in a fixed cell (64 atoms, 16 k-points, spin-polarised, 4 steps): 4.2 min on 16 vCPUs (Intel Xeon).", "r²SCAN relaxation in a fixed cell, 2 runs (64 atoms, 16 k-points, spin-polarised, 4 steps): 5 to 6 s each on one H100 GPU.", "r²SCAN single point, 5 runs (spin-polarised): from 8 s (8 atoms, 128 k-points) to 5.0 min (64 atoms, 16 k-points) on 4 vCPUs (Intel Xeon), summing to 13 min.", "r²SCAN single point, 2 runs (spin-polarised): 13 s (8 atoms, 1,536 k-points) and 75 s (64 atoms, 16 k-points) on 16 vCPUs (Intel Xeon).", "r²SCAN single point, 2 runs (64 atoms, spin-polarised): 5 s (16 k-points) and 11 s (192 k-points) on one H100 GPU.", "r²SCAN single point (64 atoms, 192 k-points, spin-polarised): 5.0 min on 32 vCPUs (AMD EPYC).", "Together these used 5.7 vCPU-hours and 27 s of an H100.", "Its runs, timed or not, include those on the perfect crystal."]}}